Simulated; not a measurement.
{"formula": "HfIr2Pt", "space_group": "P4/mmm", "property": "orbital make-up of the electronic states", "method": {"name": "r²SCAN, with Löwdin's projections of the states", "program": "our DFT code", "known_error": "In our tests on 61 crystals, our DFT code and VASP agreed within 0.05 eV on a centre and 1 point on a share nine times in ten, but another choice of orbitals often changes a share by 10 to 60% of itself, and typically moves a centre by 0.1 eV, or by 0.3 for an early metal's d and 0.7 for a metal's p."}, "notes": ["Our DFT code projects the states on free atoms' orbitals, made orthogonal by Löwdin's method, and our own script averages over energy, so counts and shares are approximate.", "A shell's centre is the mean energy of the middle 80% of its filled states, over all its element's atoms, and its marks are the means around their 10% and 90% points. Its count includes its share of the bonds, so a formally empty shell has one too.", "Energies are from the Fermi level, and states are counted down to −12 eV, or −17 for Hf 5d. A shell may have gaps between its marks, so its centre is a mean and needn't be a level. Weight in a distant band can pull a mark far out, and the centre too.", "Densities of states are of both spins, and are converged to about 5%, except beside narrow peaks and in dips. Those at the Fermi level are averaged over about 0.1 eV, so beside a steep edge they take in its tail.", "The rest of the states lies in shells that aren't named, such as most elements' outer s, or in no orbital, as between the atoms. Most metals' empty p shells aren't projected on, so their neighbours' counts and shares take in part of that weight.", "These states are calculated without spin–orbit coupling, which would split Hf 5d, Ir 5d and Pt 5d."], "values": {"filled_shells": {"Hf 5d": {"electrons_per_atom": 3.0, "centre_eV": -3.57, "lower_mark_eV": -6.4, "upper_mark_eV": -0.9}, "Ir 5d": {"electrons_per_atom": 7.9, "centre_eV": -3.08, "lower_mark_eV": -5.8, "upper_mark_eV": -0.9}, "Pt 5d": {"electrons_per_atom": 8.8, "centre_eV": -4.16, "lower_mark_eV": -6.1, "upper_mark_eV": -1.6}}, "states_at_the_fermi_level_per_eV_per_atom": 0.4, "mean_states_per_eV_per_atom_in_ranges_from_the_fermi_level": {"−1.5 to 0 eV": 0.83, "−0.3 to 0 eV": 0.43, "0 to 0.3 eV": 0.4, "0 to 1.5 eV": 0.33}, "shares_at_the_fermi_level_percent": {"Ir 5d": 65, "Pt 5d": 15, "Hf 5d": 8, "the rest": 13}, "states_at_the_fermi_level_per_eV_per_atom_of_its_element": {"Hf 5d": 0.13, "Ir 5d": 0.52, "Pt 5d": 0.23}}, "structure": {"cell": {"a": 3.984, "c": 3.906}, "sites": [["Hf", "1a", 0, 0, 0], ["Ir", "2e", 0, 0.5, 0.5], ["Pt", "1c", 0.5, 0.5, 0]], "relaxed_in": "r²SCAN", "starting_structure": "a calculated one from the Alexandria database"}, "ground_state": {"method": "r²SCAN", "program": "our DFT code", "energy_above_hull_meV_per_atom": 9, "magnetic_order": "none"}, "notes_on_the_results": {"notes": ["Within 1.5 eV of the Fermi level the density of states, per eV and atom and averaged over about 0.1 eV, is highest (1.25) at the lower end of that range. Within 1.5 eV of the Fermi level it is lowest (0.067) at +1.40 eV."]}, "run_times": {"this_property": ["Our DFT code, r²SCAN single point with density of states (4 atoms, 9×9×9 k-mesh, 17×17×17 k-mesh for the density of states): 28 s on 4 vCPUs (AMD EPYC)."]}}